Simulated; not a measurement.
{"formula": "Fe2Sb3Se", "space_group": "Pm", "property": "magnetic moments under pressure", "method": {"name": "r²SCAN, from cells of slightly less and more volume with the shape and atoms relaxed, at 0 K", "program": "dft", "known_error": "In our tests of r²SCAN on three strongly magnetic metals, the net moment's fall with pressure was within 12% of the measured one in two of them, but three times too small in YFe₂, and in 29 crystals whose d ln m/d ln V was 1 or more, another meta-GGA found no magnetic order in half, and typically differed by a factor of two in the rest."}, "notes": ["The values leave out spin–orbit coupling.", "The remaining notes are on the crystal's structure and ground state.", "r²SCAN can give a metal moments that are too large, or that the real one lacks, and can choose the wrong order.", "r²SCAN puts the magnetic metals Cr, Fe and Co too low in energy beside many of their compounds, so this crystal's energy above the hull may be too high."], "values": {"log_moment_slope_with_log_volume": 3.6, "hydrostatic_bulk_modulus_GPa": 58.8}, "structure": {"cell": {"a": 5.452, "b": 3.463, "c": 6.394, "beta": 91.58}, "sites": [["Fe", "1a", 0, 0, 0], ["Fe", "1b", 0.4731, 0.5, 0.4808], ["Sb", "1a", 0.1792, 0, 0.6372], ["Sb", "1a", 0.7827, 0, 0.3457], ["Sb", "1b", 0.6853, 0.5, 0.8505], ["Se", "1b", 0.286, 0.5, 0.1298]], "relaxed_in": "r²SCAN", "starting_structure": "a calculated one from the Open Quantum Materials Database"}, "ground_state": {"method": "r²SCAN", "program": "dft", "energy_above_hull_meV_per_atom": 121, "magnetic_order": "ferrimagnetic"}, "notes_on_the_results": {"notes": ["With 2% less and more volume (steps of 0.02 in ln V), and the shape and atoms relaxed, in the same magnetic order, the pressure changes by +1.33 and −1.02 GPa, which is a bulk modulus of 58.8 GPa. Each 1% of volume changes a by 0.11%, b by 0.64% and c by 0.25%, and the angles too.", "The integral of the spin density's size, which is 0.73 μB per atom, changes by −6.76% when squeezed and by +7.62% when stretched, so d ln m/d ln V is 3.60. The net moment changes by −0.051 and +0.078 μB per formula unit."]}, "run_times": {"this_property": ["r²SCAN relaxation in a fixed cell, 9 runs (6 atoms, 720 k-points, spin-polarised): from 37 s to 2.6 min (both of those: 4 steps) on 16 vCPUs, summing to 9.4 min."]}}